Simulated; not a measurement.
{"formula": "Cs2TlLuF6", "space_group": "Fm-3m", "property": "refractive index and optical absorption", "method": {"name": "r²SCAN by independent particles, moved to HSE06's gap, without excitons, local fields, phonons or spin–orbit coupling", "program": "dft", "known_error": "In our tests on 54 crystals with direct gaps over 1.2 eV, it missed the refractive index measured below the gap by 3% on average, while Abbe numbers were about a quarter too high, and absorption near the edge was often only half the measured."}, "notes": ["r²SCAN puts lutetium's filled 4f level too high, so it may form the valence top here or mix into it, where a real crystal's doesn't.", "The onsets share the error of HSE06's gap. In our tests on ten halides of Tl or Pb, HSE06 without spin–orbit coupling missed the measured gap by 0.3 eV on average, either way.", "In our tests on five halides of Tl or Pb, HSE06's gap with the coupling was 0.4 to 1.0 eV narrower than the measured one.", "The remaining notes are on the crystal's structure and ground state.", "Without spin–orbit coupling, the gap in r²SCAN of a halide of Tl or Pb is typically about 10% too narrow.", "With spin–orbit coupling a gap in r²SCAN is usually too narrow, so it needn't be nearer the real one than the gap without."], "caution": "Some of these results are doubtful; see the notes after them.", "structure": {"cell": {"a": 9.57}, "sites": [["Cs", "8c", 0.25, 0.25, 0.25], ["Tl", "4a", 0, 0, 0], ["Lu", "4b", 0.5, 0.5, 0.5], ["F", "24e", 0.278, 0, 0]], "relaxed_in": "r²SCAN", "starting_structure": "a guess, made by putting other elements into another crystal's structure, and relaxing or resizing it with learned potentials"}, "values": {"refractive_index_at_long_wavelengths": 1.59, "electronic_permittivity": 2.52, "refractive_index_at_589_nm": 1.61, "abbe_number": 47, "onset_of_direct_absorption_at_1_per_μm_eV": 6.3, "onset_above_band_gap_eV": 0.28, "onset_of_direct_absorption_at_10_per_μm_eV": 6.33, "direct_absorption_at_589_nm_per_μm": 0, "efficiency_of_an_ideal_solar_cell_0.5_μm_thick_by_direct_absorption_percent": 0.0}, "ground_state": {"method": "r²SCAN", "program": "dft", "energy_above_hull_meV_per_atom": 8, "magnetic_order": "none"}, "notes_on_the_results": {"notes": ["Every transition is moved up by 0.79 eV, which makes the least direct gap 6.30 eV, as in HSE06. The band gap in HSE06 is 6.02 eV, and without phonons nothing is absorbed between the two.", "The transition across r²SCAN's least direct gap, at L, is allowed: its Kane energy 2|p|²/m is 1.85 eV, as a mean over polarisations.", "Up to 13 eV, the mean ε₂, smoothed by 0.1 eV, has 5 peaks, of which the lowest in energy and the most prominent are 2.1 at 6.5 eV, 2.9 at 6.9 eV, 2.3 at 9.7 eV and 2.8 at 11.4 eV.", "Spin–orbit coupling, which is left out, narrows the least direct gap by 0.42 eV, and may move the onsets by as much."]}, "run_times": {"this_property": ["HSE06 single point with band energies (10 atoms, 3×3×3 k-mesh, bands at 4 k-points): 11 s on 16 vCPUs (AMD EPYC).", "r²SCAN single point with independent-particle optics (10 atoms, 4×4×4 k-mesh, 99 bands, k·p interpolation between the k-points): 25 s on 4 vCPUs (AMD EPYC).", "r²SCAN single point with independent-particle optics (10 atoms, 4×4×4 k-mesh, 1 k-point for the optics, 32 empty bands): 9 s on 4 vCPUs (Intel Xeon).", "Together these used 5.2 vCPU-minutes."]}}